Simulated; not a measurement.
{"formula": "SrVSiO5", "space_group": "C2/c", "property": "refractive index and optical absorption", "method": {"name": "r²SCAN+U by independent particles, moved to HSE06's gap, without excitons, local fields, phonons or spin–orbit coupling", "program": "dft", "known_error": "We have no test on magnets, and in our tests on 54 other crystals with direct gaps over 1.2 eV, it missed the refractive index measured below the gap by 3% on average."}, "notes": ["HSE06 can hold up moments and open a false gap in a compound that is really a metal, as many with one d electron or a mixed valence are.", "The onsets share the error of HSE06's gap. In our tests on seven magnetic oxides of Ti or V, HSE06's gap was 0.9 to 2.2 eV wider than the measured one.", "The remaining notes are on the crystal's structure and ground state.", "r²SCAN+U can choose the wrong magnetic order, or give one to a crystal that really has none.", "A U can give moments to a compound with one d electron that really has none, as it does the metal SrVO₃, and VO₂, whose ions really pair."], "caution": "Some of these results are doubtful; see the notes after them.", "structure": {"cell": {"a": 6.655, "b": 8.904, "c": 6.986, "beta": 113.24}, "sites": [["Sr", "4e", 0, 0.3337, 0.25], ["V", "4a", 0, 0, 0], ["Si", "4e", 0, 0.6873, 0.25], ["O", "4e", 0, 0.0552, 0.25], ["O", "8f", 0.0948, 0.2073, 0.6118], ["O", "8f", 0.1893, 0.4249, 0.9057]], "relaxed_in": "r²SCAN+U (U = 1 eV on V)", "starting_structure": "a calculated one from the Alexandria database"}, "values": {"refractive_index_at_long_wavelengths": 2.01, "electronic_permittivity": 4.03, "refractive_index_at_589_nm": 2.1, "refractive_index_at_589_nm_by_polarisation": {"perpendicular to the bc plane": 1.94, "along b": 1.97, "along c": 2.36}, "birefringence_at_long_wavelengths": 0.322, "birefringence_at_589_nm": 0.415, "abbe_number": null, "onset_of_direct_absorption_at_1_per_μm_eV": 2.6, "onset_above_band_gap_eV": 0.24, "onset_of_direct_absorption_at_10_per_μm_eV": 3.86, "direct_absorption_at_589_nm_per_μm": 0, "efficiency_of_an_ideal_solar_cell_0.5_μm_thick_by_direct_absorption_percent": 9.2}, "ground_state": {"method": "r²SCAN+U", "program": "dft", "energy_above_hull_meV_per_atom": 11, "magnetic_order": "antiferromagnetic"}, "notes_on_the_results": {"notes": ["Every transition is moved up by 1.49 eV, which makes the least direct gap 2.38 eV, as in HSE06. That is also its band gap, to within 0.02 eV.", "The transition across r²SCAN+U's least direct gap is forbidden or nearly so: its Kane energy 2|p|²/m is under 0.01 eV. The first transition at that point whose mean Kane energy is 1 eV or more lies 3.03 eV higher.", "Some polarisation reaches 1 per μm at 2.59 eV, and each has done so by 3.42 eV. But they don't all reach it at once until 3.67 eV.", "Up to 9 eV, the mean ε₂, smoothed, has peaks of 0.56 at 2.8 eV, 3.4 at 5.5 eV and 3.1 at 7.1 eV.", "The mean index rises by 0.1303 from 656 to 486 nm, for an Abbe number of 8.4, which doesn't count, since the crystal absorbs at or near those wavelengths.", "Sunlight (AM1.5G) offers 8.0 mA/cm² above the band gap of 2.36 eV, of which a film 500 nm thick on a mirror, with no reflection at its front, absorbs 4.9. With only the radiative loss of a perfect absorber with that gap, a film's efficiency would be 9.2%. That is as uncertain as the absorption near the edge.", "The shift exceeds the gap that it corrects, so the strength of the absorption near the edge is uncertain. Where that absorption is strong, the index is uncertain too, even at long wavelengths. In a magnet one shift for all transitions is crude, and those within an ion's own shell, which colour many such crystals, are missing."]}, "run_times": {"this_property": ["HSE06 single point with band energies (32 atoms, 24 k-points, bands at 6 k-points, spin-polarised): 2.1 min on 16 vCPUs (AMD EPYC).", "r²SCAN+U single point with independent-particle optics, 2 runs (32 atoms, 120 k-points, spin-polarised): 88 s (1 k-point for the optics, 80 empty bands) and 28 min (127 empty bands) on 16 vCPUs (AMD EPYC).", "Together these used 8.5 vCPU-hours."]}}